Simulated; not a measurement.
{"formula": "Cs3In2Bi3", "space_group": "Cmcm", "property": "plasma frequency and Fermi velocity", "method": {"name": "r²SCAN+rVV10", "program": "The DFT code and BoltzTraP2 26.3.1", "known_error": "In our tests on 28 metals, its plasma frequencies missed the measured ones by 13% in the median and were mostly too high, most of all in the magnets Fe and FeSn, at 1.7 and 2.6 times the measured."}, "notes": ["BoltzTraP2 interpolated the bands from 7904 irreducible k-points. The sums over the Fermi surface are at 300 K, without spin–orbit coupling. The plasma frequency is Drude's, unscreened. All electrons are taken to have one mean free path λ, which isn't calculated. Correlations that make electrons heavier are left out."], "caution": "Some of these results are doubtful; see the notes after them.", "structure": {"cell": {"a": 5.042, "b": 15.078, "c": 17.325}, "sites": [["Cs", "4c", 0, 0.1335, 0.25], ["Cs", "8f", 0, 0.4386, 0.1094], ["In", "8f", 0, 0.2612, 0.5947], ["Bi", "4c", 0, 0.83, 0.25], ["Bi", "8f", 0, 0.14, 0.0432]], "relaxed_in": "r²SCAN+rVV10", "starting_structure": "a calculated one from the Alexandria database"}, "values": {"plasma_frequency_eV": 0.27, "rms_fermi_velocity_1e5_m_per_s": 2.48, "resistivity_times_mean_free_path_1e-16_ohm_m2": null, "lowest_plasma_frequency_eV": 0.16, "highest_plasma_frequency_eV": 0.37, "resistivity_times_mean_free_path_along_best_axis_1e-16_ohm_m2": null, "resistivity_times_mean_free_path_along_worst_axis_1e-16_ohm_m2": null}, "ground_state": {"method": "r²SCAN+rVV10", "program": "dft", "energy_above_hull_meV_per_atom": 29, "magnetic_order": "none"}, "notes_on_the_results": {"notes": ["The plasma frequency is 0.37 eV along a, 0.25 along b and 0.16 along c, with a root mean square of 0.27. On their own k-mesh, these sums have 0.019 states per eV and atom at the Fermi level.", "The resistivity times λ is 1100 × 10⁻¹⁶ Ω m² along a, 2500 along b and 4400 along c, with a harmonic mean of 2000. A product of over 999 isn't given as a value, since it is only rough, and the k-mesh's noise can make it far too low.", "A plasma frequency under 0.2 eV may be mostly the k-mesh's noise.", "In this method it has few carriers, whose number rests on a slight overlap of the bands, so these figures are only rough.", "The remaining notes are on the crystal's structure and ground state.", "The ground state's bands, in r²SCAN+rVV10, touch or overlap only slightly, and that functional can close a real gap."]}, "run_times": {"this_property": ["r²SCAN+rVV10 single point with band energies, 18 runs (16 atoms, 80 k-points): from 27 s (bands at 30 k-points) to 6.2 min (bands at 1,581 k-points) on 16 vCPUs (Intel Xeon), summing to 46 min.", "BoltzTraP2, band interpolation and Boltzmann transport, 6 runs (16 atoms): from 2 s (8 bands, 30 irreducible k-points) to 47 s (8 bands, 2,877 irreducible k-points) on 4 vCPUs, summing to 62 s.", "BoltzTraP2, band interpolation and Boltzmann transport (16 atoms, 8 bands, 7,904 irreducible k-points): 3.2 min on 32 vCPUs (AMD EPYC).", "Together these used 14 vCPU-hours."]}}